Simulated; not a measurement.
{"formula": "La4Cu3O4S4", "space_group": "I-42m", "property": "electric field gradients and quadrupole couplings", "method": {"name": "r²SCAN", "program": "dft", "known_error": "In our tests on 74 crystals, 83 quadrupole couplings of various elements lay typically 10% from the measured ones, and within 25% four times in five, though small ones can be far off."}, "notes": ["The gradients are for atoms at rest. Vzz is the tensor's principal value of largest size. A coupling is the size of eQVzz/h, for the isotope's tabulated quadrupole moment Q (Stone, IAEA, INDC(NDS)-0833, 2021). A site's number counts its element's sites in the structure's order.", "The remaining notes are on the crystal's structure and ground state.", "r²SCAN binds monovalent Cu in oxides too weakly against divalent Cu and the metal, by about 0.1 eV for each Cu atom in our test against measurement. So it makes Cu₂O unstable against CuO and Cu, though the real one is stable."], "caution": "Some of these results are doubtful; see the notes after them.", "structure": {"cell": {"a": 5.663, "c": 16.633}, "sites": [["La", "8i", 0.2491, 0.2491, 0.1745], ["Cu", "2a", 0, 0, 0], ["Cu", "4c", 0, 0.5, 0], ["O", "4d", 0, 0.5, 0.25], ["O", "4e", 0, 0, 0.2511], ["S", "8i", 0.2459, 0.2459, 0.9241]], "relaxed_in": "r²SCAN", "starting_structure": "a calculated one, made by putting other elements into a structure from the Materials Project or the Crystallography Open Database and relaxing it with the learned potential PET-OMat"}, "values": {"sites": {"La": {"Vzz_1e21_V_per_m2": 7.12, "asymmetry": 0.2, "isotope": "139La", "quadrupole_coupling_size_MHz": 35.5, "highest_NQR_line_MHz": 7.57}, "Cu1": {"Vzz_1e21_V_per_m2": 0.66, "asymmetry": 0.0, "Vzz_axis": "along c", "isotope": "63Cu", "quadrupole_coupling_size_MHz": 3.48, "highest_NQR_line_MHz": 1.74}, "Cu2": {"Vzz_1e21_V_per_m2": 2.29, "asymmetry": 0.13, "Vzz_axis": "along c", "isotope": "63Cu", "quadrupole_coupling_size_MHz": 12.2, "highest_NQR_line_MHz": 6.11}, "O1": {"Vzz_1e21_V_per_m2": 1.08, "asymmetry": 0.0, "isotope": "17O", "quadrupole_coupling_size_MHz": 0.67, "highest_NQR_line_MHz": 0.201}, "O2": {"Vzz_1e21_V_per_m2": 0.92, "asymmetry": 0.33, "isotope": "17O", "quadrupole_coupling_size_MHz": 0.572, "highest_NQR_line_MHz": 0.168}, "S": {"Vzz_1e21_V_per_m2": -5.08, "asymmetry": 0.58, "isotope": "33S", "quadrupole_coupling_size_MHz": 8.52, "highest_NQR_line_MHz": 4.49}}}, "ground_state": {"method": "r²SCAN", "program": "dft", "energy_above_hull_meV_per_atom": 11, "magnetic_order": "none"}, "notes_on_the_results": {"notes": ["At Cu1, a coarser mesh of k-points changes the gradient by 6%.", "By Löwdin's projections, Cu1's d orbitals hold 9.72 electrons, and dxy + dx²−y² − (dxz + dyz)/2 − dz² is 0.00, with z along the axis of Vzz; Cu2's d orbitals hold 9.72 electrons, and dxy + dx²−y² − (dxz + dyz)/2 − dz² is +0.01, with z along the axis of Vzz. These counts move charge from anions to cations, so they compare only between sites with like neighbours, and to about 0.03 electron. A positive imbalance makes Vzz more positive, but uneven p orbitals, which aren't counted, often outweigh it.", "At La, O1, O2 and S, a coarser mesh of k-points may change the gradient by up to a quarter, or by 0.04 × 10²¹ V/m² where it is small."]}, "run_times": {"this_property": ["r²SCAN single point with electric field gradients (15 atoms, 800 k-points): 26 s on 16 vCPUs (AMD EPYC).", "r²SCAN single point with electric field gradients (15 atoms, 392 k-points): 47 s on 4 vCPUs (AMD EPYC).", "r²SCAN single point (15 atoms, 392 k-points): 63 s on 4 vCPUs (AMD EPYC).", "Together these used 14 vCPU-minutes."]}}